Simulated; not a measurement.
{"formula": "SrMgSi", "space_group": "P4/nmm", "property": "band gap", "method": {"name": "HSE06, without phonons or spin–orbit coupling", "program": "dft", "known_error": "In our tests HSE06 closed several narrow gaps, of up to 0.3 eV, and an optical one of 0.75 eV. A zero can also be false where the real crystal has a lower symmetry."}, "caution": "The crystal's structure or ground state is in some doubt; see the notes after the results.", "values": {"band_gap_eV": 0.0}, "structure": {"origin_choice": 2, "cell": {"a": 4.535, "c": 7.536}, "sites": [["Sr", "2c", 0.25, 0.25, 0.3402], ["Mg", "2a", 0.75, 0.25, 0], ["Si", "2c", 0.25, 0.25, 0.7832]], "relaxed_in": "r²SCAN", "starting_structure": "a calculated one from the Open Quantum Materials Database"}, "ground_state": {"method": "r²SCAN", "program": "dft", "energy_above_hull_meV_per_atom": 0, "band_gap_eV": 0.0, "magnetic_order": "none"}, "notes_on_the_results": {"notes": ["The bands touch, cross or nearly do, so any gap is under 0.05 eV.", "The band edges aren't followed once the gap has closed, so how far the bands overlap or have crossed is unknown.", "The remaining notes are on the crystal's structure and ground state.", "The ground state's bands, in r²SCAN, touch or overlap only slightly, and that functional can close a real gap."]}, "run_times": {"this_property": ["HSE06 single point with band energies (6 atoms, 108 k-points, bands at 8 k-points): 12 s on 16 vCPUs (AMD EPYC)."]}}